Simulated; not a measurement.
{"formula": "FePd5", "space_group": "P-62m", "property": "optical response and colour of a metal", "method": {"name": "r²SCAN", "program": "dft", "known_error": "In our tests on 21 metals, its reflectance near 633 nm missed the measured one by 4 percentage points in the median, but by 19 to 28 in copper, TiN and AuAl₂, and in an earlier test by 38 in VN."}, "notes": ["The spectrum is that of independent particles, without local fields or spin–orbit coupling. The free electrons' damping isn't calculated, but taken as 0.1 eV. The transitions between bands are smeared by 0.1 eV, and their lifetimes, which would smooth peaks and dips, are left out.", "A reflectance is a flat surface's at normal incidence, and the colour is that of its mirror reflection in daylight. They and ε are means over polarisations. The film is free-standing and has that mean ε, and the sunlight is AM1.5G. The sphere is far smaller than the wavelength, and a value for a range is a mean over photon energy.", "These are the figures of the magnetic order that is given, and can change much with that order. The plasma energy and colour can be far off if the moments are false.", "The lowest plasmon is taken as the first energy at which ε₁ rises through zero with an ε₂ under 2, or under 5 if that zero is sharp. The strongest peak of energy loss can lie far higher.", "The remaining notes are on the crystal's structure and ground state.", "r²SCAN puts the magnetic metals Cr, Fe and Co too low in energy beside many of their compounds, so one that has been made can seem unstable, most of all where that element is among its competing phases.", "r²SCAN can give a metal moments that are too large, or that the real one lacks, and can choose the wrong order."], "structure": {"cell": {"a": 4.758, "c": 4.468}, "sites": [["Fe", "1a", 0, 0, 0], ["Pd", "2c", "1/3", "2/3", 0], ["Pd", "3g", 0.329, 0, 0.5]], "relaxed_in": "r²SCAN", "starting_structure": "a calculated one from the Alexandria database"}, "values": {"unscreened_plasma_energy_of_free_electrons_eV": 4.99, "least_unscreened_plasma_energy_over_polarisations_eV": 4.81, "polarisation_of_plasmon_and_onset": "none, as they are those of the mean ε", "lowest_plasmon_eV": 8.0, "interband_onset_eV": null, "reflectance_percent": {"450 nm": 63, "550 nm": 64, "633 nm": 66, "650 nm": 66}, "permittivity_at_633_nm": {"ε1": -10, "ε2": 23}, "interband_ε2": {"0.5 eV": 71, "0.75 eV": 72, "1 eV": 56, "1.25 eV": 42, "1.5 eV": 36, "2 eV": 22, "3 eV": 13, "5 eV": 5.5}, "plasmonic_quality_−ε1/ε2_at_633_nm": 0.46, "colour_CIELAB": {"L*": 84, "a*": 0, "b*": 1, "C*": 1}, "sunlight_absorbed_by_an_opaque_piece_percent": 31, "daylight_through_a_10_nm_film_percent": 19, "width_of_hyperbolic_range_eV": 0.0, "absorption_of_a_small_sphere_in_water_um2_per_um3": {"400 to 700 nm": 14, "700 to 1350 nm": 3.4}, "mean_interband_ε2_from_800_to_2500_nm": 55}, "ground_state": {"method": "r²SCAN", "program": "dft", "energy_above_hull_meV_per_atom": 28, "magnetic_order": "ferromagnetic"}, "notes_on_the_results": {"notes": ["The free electrons' plasma energy is 4.99 eV (5.1 across c and 4.8 along c). With the transitions between bands, the lowest plasmon lies at 8.00 eV, where the mean ε₁ rises through zero and ε₂, with the free electrons' part, is 1.4. By axis, the lowest plasmons are: none under 8 eV across c and 7.92 eV along c.", "The mean ε₂ of the transitions between bands is already over 1 at 0.3 eV, the lowest energy that is looked at, so no onset is given. A clear window, in which it stays under 1 just above the plasmon, is looked for only where the plasmon lies under 5 eV.", "The absorption of a small sphere of it in water has no strong, clear peak between 0.5 and 5 eV, but rises to 97 μm² per μm³ by 5 eV. The sphere's plasmon needs ε₁ near −3.5 and a small ε₂.", "From 7.93 eV to 8 eV, the highest that is looked at, ε₁ is negative for one polarisation and positive for another. But to count as hyperbolic it has to be larger in size than ε₂ in both, and no such range is 0.05 eV wide. Within that stretch it comes nearest at 7.98 eV, where ε is −0.09 + 1.4i across c and 0.10 + 1.3i along c.", "The remaining notes are on the crystal's structure and ground state.", "The crystal lies 28 meV per atom above another structure of this formula, one from Alexandria in space group Cmmm."]}, "run_times": {"this_property": ["r²SCAN single point with independent-particle optics (6 atoms, 11×11×11 k-mesh, 58 empty bands, spin-polarised): 55 min on 4 vCPUs (AMD EPYC)."]}}